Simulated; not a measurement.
{"formula": "Sc6AgAl2", "space_group": "P4_2/mnm", "property": "Bader charges", "method": {"name": "r²SCAN, with Bader's analysis of the density", "program": "our DFT code", "known_error": "In our tests on over 100 crystals, our DFT code's and VASP's mean charges of an element differed by 0.01 e in the median, and by about 0.3 e at most, in perchlorates, where our DFT code's match a calculation with all the electrons."}, "notes": ["Sites are numbered by element in the order of the structure's list, and are given only where an element's atoms differ by 0.05 e or more.", "A Bader charge is not an oxidation state: in a salt it's usually smaller, and in an alloy it also counts how the atoms share the space.", "Our own script averages the atoms' charges, and gives any maximum of the density on a bond between two like atoms of a non-metal or metalloid to those atoms.", "Electrons between the atoms, as in an electride, count as an atom's unless the density has a maximum there."], "caution": "The crystal's structure or ground state is in some doubt; see the notes after the results.", "structure": {"cell": {"a": 9.133, "c": 4.661}, "sites": [["Sc", "4f", 0.3716, 0.3716, 0], ["Sc", "8i", 0.0252, 0.3194, 0], ["Ag", "2a", 0, 0, 0], ["Al", "4g", 0.2967, 0.7033, 0]], "relaxed_in": "r²SCAN", "starting_structure": "a calculated one from the Alexandria database"}, "values": {"mean_charges_e": {"Sc": 1.07, "Ag": -1.74, "Al": -2.26}, "charges_of_unlike_sites_e": {"Sc1": 1.18, "Sc2": 1.02}, "mean_basin_volumes_Å3": {"Sc": 15.6, "Ag": 28.6, "Al": 35.3}, "electrons_outside_the_atoms_per_formula_unit": 0.19}, "ground_state": {"method": "r²SCAN", "program": "our DFT code", "energy_above_hull_meV_per_atom": 72, "magnetic_order": "antiferromagnetic", "kind_of_order_is_decided_in_this_method": false}, "notes_on_the_results": {"notes": ["The density has maxima away from the nuclei, whose 0.19 electrons per formula unit belong to no atom.", "The remaining notes are on the crystal's structure and ground state.", "The magnetic order is undecided, since the lowest states are too close to rank with confidence. DFT often gives a metal weak moments that the real one lacks, so this one's may not be real.", "In its magnetic order, a distortion shifts atoms by up to 0.01 Å, which is averaged out in the structure that is given."]}, "run_times": {"this_property": ["Our DFT code, r²SCAN single point with Bader charges (36 atoms, 128 k-points, spin-polarised): 2.9 min on 16 vCPUs (AMD EPYC)."]}}